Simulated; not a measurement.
{"material": "amorphous Si₆₂H₂₂B₁₆ at 1.981 g/cm³", "nominal_atomic_percent": {"B": 16.0, "H": 22.0, "Si": 62.0}, "how_its_cells_were_made": "Learned potentials (NEPs) cooled 6 melts of about 118 atoms (starting temperature 2400 to 2500 K) at 5.4 to 85 K/ps, at the stated density. Of several coolings of each, the amorphous one of lowest energy was annealed by the learned potential PET-MAD. The amorphous ones were 6 from NEP89. VASP, in r²SCAN+rVV10 without spin, then relaxed each glass's atoms at 0 K. Springs hindered gas molecules from forming while it was hot. The density is an input. So fast a quench leaves far more dangling bonds than a real film has, and the composition may really crystallise or unmix.", "cell": "Number 6 of 6. One cell's values scatter about the glass's.", "atoms_in_the_cell": {"B": 19, "H": 25, "Si": 72}, "structure": {"method": "A learned potential's quench, last relaxed in r²SCAN+rVV10 by our DFT code.", "cubic_cell_side_angstrom": 12.36, "positions_angstrom": {"B": [[6.25, 4.55, 3.24], [5.2, 5.81, 3.92], [0.24, 10.1, 10.21], [6.73, 6.23, 3.01], [5.4, 7.31, 3.1], [7.38, 10.14, 6.97], [4.33, 4.62, 2.97], [8.96, 10.34, 6.1], [8.84, 11.09, 4.42], [9.23, 4.24, 9.61], [7.32, 1.68, 5.18], [8.69, 2.58, 9.86], [9.25, 8.36, 1.07], [3.98, 6.35, 2.79], [1.17, 6.24, 6.4], [2.8, 1.9, 1.41], [6.5, 11.57, 7.0], [9.89, 11.78, 5.75], [3.74, 7.57, 10.13]], "H": [[1.88, 11.82, 3.46], [12.09, 9.19, 1.01], [4.15, 5.39, 1.85], [2.62, 7.92, 10.45], [11.62, 10.43, 10.86], [3.58, 4.46, 5.72], [2.21, 9.0, 0.33], [9.57, 10.7, 3.55], [2.83, 6.57, 2.91], [2.41, 8.29, 4.47], [8.63, 8.05, 2.08], [11.03, 11.64, 5.34], [1.15, 5.55, 5.4], [1.68, 1.6, 1.06], [5.34, 8.28, 3.79], [12.15, 11.21, 2.5], [9.14, 9.55, 0.86], [5.34, 3.82, 2.59], [3.4, 0.97, 1.93], [0.62, 8.99, 10.52], [0.08, 6.69, 6.69], [11.39, 2.09, 2.25], [9.73, 9.4, 6.18], [5.11, 5.87, 5.1], [10.44, 11.84, 0.66]], "Si": [[1.43, 1.25, 10.1], [8.22, 7.11, 4.03], [1.74, 11.32, 10.77], [11.12, 3.55, 2.41], [5.47, 4.79, 8.52], [4.01, 2.69, 0.0], [1.05, 9.77, 6.55], [6.96, 2.12, 10.77], [0.78, 4.77, 2.46], [9.63, 4.14, 0.69], [4.9, 8.04, 1.38], [10.39, 4.4, 7.96], [11.73, 6.62, 9.84], [2.4, 10.46, 0.62], [12.22, 6.99, 3.21], [10.38, 6.4, 4.54], [0.01, 3.0, 11.0], [3.75, 1.9, 10.05], [7.25, 11.96, 8.89], [7.75, 5.78, 5.95], [5.12, 11.4, 3.76], [10.68, 3.01, 6.1], [2.28, 7.85, 6.21], [8.98, 1.11, 8.47], [7.79, 9.32, 4.82], [0.66, 0.71, 7.87], [1.2, 10.76, 2.65], [9.83, 4.11, 4.25], [7.23, 4.39, 10.01], [7.36, 0.09, 3.79], [3.25, 4.83, 11.69], [6.21, 11.34, 12.32], [3.51, 5.65, 9.49], [4.63, 10.39, 1.51], [1.01, 4.67, 0.1], [9.88, 6.39, 6.85], [10.42, 8.07, 8.51], [11.24, 7.99, 1.28], [4.61, 8.96, 8.99], [2.44, 11.66, 7.1], [0.95, 8.94, 4.2], [4.49, 8.28, 6.72], [12.07, 6.54, 12.02], [10.77, 11.99, 7.73], [4.54, 6.82, 11.79], [6.34, 2.51, 0.61], [8.63, 8.73, 9.95], [2.96, 3.44, 6.62], [6.72, 5.92, 11.82], [1.85, 5.06, 7.89], [2.69, 3.38, 2.86], [5.41, 0.17, 10.35], [7.49, 3.66, 4.65], [7.31, 4.59, 1.31], [4.71, 2.61, 7.93], [9.1, 1.26, 6.14], [6.88, 8.7, 8.42], [0.58, 2.33, 6.2], [2.31, 2.04, 4.73], [5.78, 1.04, 6.4], [3.77, 0.3, 5.34], [11.84, 9.95, 8.33], [9.34, 0.17, 12.29], [8.15, 10.9, 10.86], [8.55, 7.37, 11.82], [3.54, 11.07, 9.21], [7.41, 0.51, 1.37], [0.01, 4.48, 9.14], [6.15, 6.71, 7.3], [9.85, 5.56, 11.13], [9.97, 2.38, 11.49], [5.68, 9.97, 5.61]]}}, "density": {"method": "It's an input.", "g_per_cm3": 1.98}, "pressure": {"method": "The static pressure at that density, in r²SCAN+rVV10 by our DFT code.", "known_error": "It was within 1.5 GPa of VASP's in 19 films. It depends on the quench, and isn't a prediction of a deposited film's stress.", "gpa": -2.1}, "thermal_conductivity": {"method": "Calculated by the harmonic theory of Allen and Feldman, in r²SCAN+rVV10 without spin, by our plane-wave PAW DFT code. That relaxed the cell's atoms again at its volume, to 0.003 eV/Å, and found its force constants by perturbation theory, at 500 eV and the k-point (¼, ¼, ¼). They were interpolated to 4×4×4 wavevectors. The long-ranged forces of the Born charges are left out in this cell, where the filled and empty levels at that k-point, which may be a defect's, lie within 0.5 eV, and the levels there are smeared by 0.05 eV. A mode's diffusivity sums its couplings to the others by the heat flux, and we gave that sum's delta function a Gaussian's standard deviation of 1.1 meV, which is four spacings of the lower half of the modes. The modes have Bose–Einstein statistics, and the structure is frozen at every temperature. Anharmonicity, the long free paths of sound waves, any electrons' heat and a film's interfaces are left out.", "known_error": "It failed its check, and can read far too low. For 17 films of silicon nitride, silicon and carbon at room temperature, it gave a median 0.7 of the measured value, and 0.4 to 1.0 for eight in ten. It told them apart no better than one constant does. Hydrogenated silicon came out at a third of the measured value, and a bulk diamond-like carbon at under a tenth. Three carbon films read 0.8 to 1.5 at room temperature, and 0.4 to 0.9 at 100 K.", "cautions": ["Some of these results are doubtful; see the notes after them."], "at_300_k_w_per_m_k": 0.573, "along_x_y_and_z_at_300_k_w_per_m_k": [0.56, 0.571, 0.588], "by_temperature_w_per_m_k": {"100 K": 0.357, "150 K": 0.459, "200 K": 0.517, "250 K": 0.551, "300 K": 0.573, "400 K": 0.596, "500 K": 0.608, "600 K": 0.615}, "notes_on_the_results": {"cautions": ["In this cell, halving or doubling the Gaussian changes the value at 100 K by 13%."]}}, "run_times": ["r²SCAN+rVV10 relaxation, perturbation theory and Allen–Feldman sums in our DFT code (116 atoms): 1,493 s on 16 vCPUs (AMD EPYC)."]}